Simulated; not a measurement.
{"formula": "K2S", "space_group": "Fm-3m", "property": "Seebeck coefficient against doping and temperature", "of": {"carriers": "electrons"}, "method": {"name": "Boltzmann equation at a constant relaxation time, on HSE06's bands with spin–orbit coupling, as our own script fitted them to its levels and r²SCAN's", "program": "The DFT code and BoltzTraP2 26.3.1", "known_error": "In our only tests with gaps over 1 eV in r²SCAN, on three oxides and TiCoSb, whose gaps reach 2.2 eV, it fell short of all 14 measured coefficients, typically by a third."}, "notes": ["BoltzTraP2 interpolated the bands from 47 k-points that symmetry leaves distinct, and misses further points near the edges by about 1 meV.", "Each mass is that of one parabolic band with as many electrons and the same conductivity or Seebeck coefficient.", "While one sign of carrier conducts, the coefficient depends on how the relaxation time changes with energy, and not on its length. The second set of values has scattering in proportion to the density of states, which in doped crystals missed measurements by more, nearly always falling short, and sometimes had the wrong sign.", "The highest power factor is sought among the dopings of 10¹⁷ to 10²¹ per cm³ that give the coefficient the carriers' own sign, and leave the Fermi level within 0.5 eV of the gap.", "Doping only moves the Fermi level in the static crystal's bands, which is crude at 10²¹ per cm³. Phonon drag and polarons are left out, and whether the crystal can be so doped or so heated isn't calculated.", "The remaining notes are on the crystal's structure and ground state.", "The gap in r²SCAN+rVV10 is typically 20 to 30% too narrow, by our tests."], "caution": "Some of these results are doubtful; see the notes after them.", "structure": {"cell": {"a": 7.358}, "sites": [["K", "8c", 0.25, 0.25, 0.25], ["S", "4a", 0, 0, 0]], "relaxed_in": "r²SCAN+rVV10", "starting_structure": "a measured one from the Crystallography Open Database"}, "values": {"net_doping_per_cm3": [1e+18, 1e+19, 1e+20, 1e+21], "seebeck_coefficient_microvolt_per_K": {"300 K": [-366, -180, -52, null], "600 K": [-456, -262, -99, null], "900 K": [-510, -314, -137, null]}, "seebeck_coefficient_with_scattering_by_density_of_states_microvolt_per_K": {"300 K": [-318, -139, -32, null], "600 K": [-407, -216, -65, null], "900 K": [-459, -265, -96, null]}, "conductivity_over_relaxation_time_1e18_per_ohm_m_s": {"300 K": [0.075, 0.74, 7.0, null], "600 K": [0.073, 0.72, 6.9, null], "900 K": [0.071, 0.7, 6.8, null]}, "fermi_level_above_the_conduction_band_bottom_eV": {"300 K": [-0.04, 0.03, 0.2, null], "600 K": [-0.14, -0.02, 0.19, null], "900 K": [-0.27, -0.08, 0.17, null]}, "conductivity_mass_in_electron_masses": {"300 K": [0.38, 0.38, 0.4, null], "600 K": [0.39, 0.39, 0.41, null], "900 K": [0.4, 0.4, 0.42, null]}, "seebeck_mass_in_electron_masses": {"300 K": [0.37, 0.37, 0.38, null], "600 K": [0.37, 0.38, 0.38, null], "900 K": [0.38, 0.38, 0.38, null]}, "highest_power_factor_over_relaxation_time_1e10_W_per_m_K2_s": {"300 K": 2.5, "600 K": 7.0, "900 K": 13}, "doping_at_that_power_factor_per_cm3": {"300 K": 2e+19, "600 K": 5e+19, "900 K": 1e+20}, "seebeck_coefficient_at_that_power_factor_microvolt_per_K": {"300 K": -131, "600 K": -135, "900 K": -134}, "gap_of_these_bands_eV": 3.34}, "ground_state": {"method": "r²SCAN+rVV10", "program": "dft", "energy_above_hull_meV_per_atom": 0, "magnetic_order": "none"}, "notes_on_the_results": {"notes": ["The bands are r²SCAN's, corrected by a fit to HSE06's own levels at 53 k-points. Near the edges the fit misses a point that is left out of it by about 2 meV, on average.", "The bands have a gap of 3.34 eV, against a gap of 2.78 eV in r²SCAN with spin–orbit coupling.", "Within 0.3 eV of their bottom, the conduction bands have minima at Γ (one valley).", "A null Seebeck coefficient at one doping is where the Fermi level would lie over 0.5 eV beyond the gap, which wasn't calculated."]}, "run_times": {"this_property": ["r²SCAN single point, 2 runs (3 atoms): 4 s (5×5×5 k-mesh) and 4 s (7×7×7 k-mesh) on 4 vCPUs (AMD EPYC).", "r²SCAN single point with band energies, 2 runs (3 atoms, 5×5×5 k-mesh): 4 s (bands at 30 k-points) and 4 s (bands at 5 k-points) on 4 vCPUs (AMD EPYC).", "r²SCAN+SOC single point with band energies, 4 runs (3 atoms, 5×5×5 k-mesh): from 7 s (bands at 10 k-points) to 14 s (bands at 53 k-points) on 4 vCPUs (Intel Xeon), summing to 38 s.", "Gaussian-process model of a hybrid's correction to the bands, 3 runs: 1 to 2 s each on 4 vCPUs (AMD EPYC), summing to 4 s.", "HSE06+SOC single point with band energies, 2 runs (3 atoms, 4×4×4 k-mesh, light settings): 31 s (bands at 28 k-points) and 40 s (bands at 17 k-points) on 16 vCPUs (Intel Xeon).", "BoltzTraP2, band interpolation and Boltzmann transport (3 atoms, 4 bands, 47 irreducible k-points): 6 s on 4 vCPUs (AMD EPYC).", "BoltzTraP2, band interpolation and search for valleys (3 atoms, 4 bands, 47 irreducible k-points): 3 s on 4 vCPUs (AMD EPYC).", "Together these used 23 vCPU-minutes."]}}